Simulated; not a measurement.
{"formula": "La3ZnGe3", "space_group": "Imm2", "property": "electric field gradients and quadrupole couplings", "method": {"name": "r²SCAN", "program": "dft", "known_error": "In our tests on 74 crystals, none a known magnet or with a U, 83 quadrupole couplings lay typically 10% from the measured ones, but small ones can be far off, and in four salts with nearly degenerate d orbitals Fe's Mössbauer splittings were mostly 1.6 to 3 times too large."}, "notes": ["The gradients are for atoms at rest. Vzz is the tensor's principal value of largest size. A coupling is the size of eQVzz/h, for the isotope's tabulated quadrupole moment Q (Stone, IAEA, INDC(NDS)-0833, 2021). A site's number counts its element's sites in the structure's order.", "The gradients are those of the magnetic state, whose order, uneven filling of the orbitals or slight distortion can give a site a gradient or an asymmetry that the structure's symmetry forbids. Where it makes a site's atoms differ, the largest is given. An NQR line leaves out the hyperfine field of that order, which would split it.", "The remaining notes are on the crystal's structure and ground state.", "r²SCAN can give a metal moments that are too large, or that the real one lacks, and can choose the wrong order."], "caution": "Some of these results are doubtful; see the notes after them.", "structure": {"cell": {"a": 4.167, "b": 4.506, "c": 18.975}, "sites": [["La", "2a", 0, 0, 0], ["La", "2a", 0, 0, 0.3697], ["La", "2b", 0, 0.5, 0.6814], ["Zn", "2b", 0, 0.5, 0.2518], ["Ge", "2a", 0, 0, 0.5414], ["Ge", "2a", 0, 0, 0.8228], ["Ge", "2b", 0, 0.5, 0.1232]], "relaxed_in": "r²SCAN", "starting_structure": "a calculated one from the Alexandria database"}, "values": {"sites": {"La1": {"Vzz_1e21_V_per_m2": -2.4, "asymmetry": 0.68, "Vzz_axis": "along a", "isotope": "139La", "quadrupole_coupling_size_MHz": 11.9, "highest_NQR_line_MHz": 2.43}, "La2": {"Vzz_1e21_V_per_m2": -2.85, "asymmetry": 0.85, "Vzz_axis": "along a", "isotope": "139La", "quadrupole_coupling_size_MHz": 14.2, "highest_NQR_line_MHz": 2.8}, "La3": {"Vzz_1e21_V_per_m2": -4.87, "asymmetry": 0.12, "Vzz_axis": "along a", "isotope": "139La", "quadrupole_coupling_size_MHz": 24.3, "highest_NQR_line_MHz": 5.19}, "Zn": {"Vzz_1e21_V_per_m2": 1.7, "asymmetry": 0.96, "isotope": "67Zn", "quadrupole_coupling_size_MHz": 5.01, "highest_NQR_line_MHz": 1.33}, "Ge1": {"Vzz_1e21_V_per_m2": -10.9, "asymmetry": 0.42, "isotope": "73Ge", "quadrupole_coupling_size_MHz": 51.8, "highest_NQR_line_MHz": 8.51}, "Ge2": {"Vzz_1e21_V_per_m2": -3.82, "asymmetry": 0.39, "isotope": "73Ge", "quadrupole_coupling_size_MHz": 18.1, "highest_NQR_line_MHz": 2.98}, "Ge3": {"Vzz_1e21_V_per_m2": -10.2, "asymmetry": 0.75, "isotope": "73Ge", "quadrupole_coupling_size_MHz": 48.2, "highest_NQR_line_MHz": 7.65}}}, "ground_state": {"method": "r²SCAN", "program": "dft", "energy_above_hull_meV_per_atom": 37, "magnetic_order": "antiferromagnetic", "kind_of_order_is_decided_in_this_method": false}, "notes_on_the_results": {"notes": ["At Zn, Ge1, Ge2 and Ge3, a coarser mesh of k-points may change the gradient by up to a quarter, or by 0.04 × 10²¹ V/m² where it is small.", "Where the asymmetry is near 1, Vzz's sign and axis say little.", "The remaining notes are on the crystal's structure and ground state.", "The magnetic order is undecided, since the lowest states are too close to rank with confidence."]}, "run_times": {"this_property": ["r²SCAN single point with electric field gradients, 2 runs (14 atoms, spin-polarised): 64 s (252 k-points) and 2.2 min (546 k-points) on 16 vCPUs (AMD EPYC)."]}}